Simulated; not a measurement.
{"formula": "Cs4Hg3Cl10", "space_group": "I4/mmm", "property": "spin–orbit splittings at the band edges", "method": {"name": "r²SCAN with spin–orbit coupling", "program": "dft", "known_error": "In our tests on 11 semiconductors with no atom heavier than tellurium, r²SCAN's split-off energies were typically 5% under the measured ones (in Carrier and Wei, arXiv:cond-mat/0403409), while its gaps are usually too narrow, and its spin splittings have had only one test against measurement (Sakano et al., arXiv:1205.3005)."}, "notes": ["The bands, and so the gap, were made self-consistent with spin–orbit coupling, with no atom moved.", "The crystal has an inversion, which with time reversal keeps every level twofold, so no band's spins are split.", "Coordinates of k are in the reciprocal axes of the conventional cell."], "caution": "The crystal's structure or ground state is in some doubt; see the notes after the results.", "structure": {"cell": {"a": 5.302, "c": 37.643}, "sites": [["Cs", "4e", 0, 0, 0.3012], ["Cs", "4e", 0, 0, 0.4322], ["Hg", "2a", 0, 0, 0], ["Hg", "4e", 0, 0, 0.1412], ["Cl", "4c", 0, 0.5, 0], ["Cl", "4e", 0, 0, 0.07], ["Cl", "4e", 0, 0, 0.2101], ["Cl", "8g", 0, 0.5, 0.1368]], "relaxed_in": "r²SCAN+rVV10", "starting_structure": "a calculated one from the Alexandria database"}, "values": {"r²SCAN_gap_without_the_coupling_eV": 0.42, "r²SCAN_gap_with_the_coupling_eV": 0.37, "valence_top_at": "zone-boundary point k = (0.5, 0.5, 0)", "conduction_bottom_at": "Γ", "valence_spin_splitting_meV": 0, "valence_spin_splitting_coefficient_α_eV_Å": 0, "conduction_spin_splitting_meV": 0, "conduction_spin_splitting_coefficient_α_eV_Å": 0}, "ground_state": {"method": "r²SCAN+rVV10", "program": "dft", "energy_above_hull_meV_per_atom": 1, "magnetic_order": "none"}, "notes_on_the_results": {"notes": ["Without the coupling, neither edge is a threefold level that lies clear of the other bands, so no split-off energy is given.", "The remaining notes are on the crystal's structure and ground state.", "In r²SCAN+rVV10, a gap as narrow as this crystal's is often half the real one, or less."]}, "run_times": {"this_property": ["r²SCAN single point, 2 runs (17 atoms): 13 s (25 k-points) and 20 s (81 k-points) on 4 vCPUs (Intel Xeon).", "r²SCAN single point with band energies (17 atoms, 49 k-points, bands at 34 k-points): 18 s on 16 vCPUs (Intel Xeon).", "r²SCAN single point with band energies (17 atoms, 49 k-points, bands at 12 k-points): 26 s on 4 vCPUs (Intel Xeon).", "r²SCAN+SOC single point with band energies (17 atoms, 25 k-points, with a search for the band edges over many further k-points): 33 s on 16 vCPUs (Intel Xeon).", "Together these used 18 vCPU-minutes."]}}